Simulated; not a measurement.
{"formula": "LaPdPO", "space_group": "P4/nmm", "property": "optical response and colour of a metal", "method": {"name": "r²SCAN", "program": "dft", "known_error": "In our tests on 21 metals, its reflectance near 633 nm missed the measured one by 4 percentage points in the median, but by 19 to 28 in copper, TiN and AuAl₂, and in an earlier test by 38 in VN."}, "notes": ["The spectrum is that of independent particles, without local fields or spin–orbit coupling. The free electrons' damping isn't calculated, but taken as 0.1 eV. The transitions between bands are smeared by 0.1 eV, and their lifetimes, which would smooth peaks and dips, are left out.", "A reflectance is a flat surface's at normal incidence, and the colour is that of its mirror reflection in daylight. They and ε are means over polarisations. The film is free-standing and has that mean ε, and the sunlight is AM1.5G. The sphere is far smaller than the wavelength, and a value for a range is a mean over photon energy. The dip is the lowest clear local minimum from 390 to 750 nm, and its place is only rough.", "r²SCAN misplaces the f levels of La, so the transitions from or to them are unreliable.", "The lowest plasmon is taken as the first energy at which ε₁ rises through zero with an ε₂ under 2, or under 5 if that zero is sharp. The strongest peak of energy loss can lie far higher."], "structure": {"origin_choice": 2, "cell": {"a": 4.163, "c": 8.285}, "sites": [["La", "2c", 0.25, 0.25, 0.3577], ["Pd", "2a", 0.75, 0.25, 0], ["P", "2c", 0.25, 0.25, 0.8559], ["O", "2b", 0.75, 0.25, 0.5]], "relaxed_in": "r²SCAN", "starting_structure": "a calculated one from the Open Quantum Materials Database"}, "values": {"unscreened_plasma_energy_of_free_electrons_eV": 4.08, "least_unscreened_plasma_energy_over_polarisations_eV": 0.46, "polarisation_of_plasmon_and_onset": "across c", "lowest_plasmon_eV": 1.68, "interband_onset_eV": null, "width_of_clear_window_above_plasmon_eV": 0.22, "reflectance_percent": {"450 nm": 30, "550 nm": 34, "633 nm": 22, "650 nm": 19}, "permittivity_at_633_nm": {"ε1": 7.7, "ε2": 1.6}, "dip_in_reflectance": {"wavelength_nm": 700, "reflectance_percent": 12}, "interband_ε2": {"0.5 eV": 12, "0.75 eV": 2.7, "1 eV": 1.8, "1.25 eV": 1.6, "1.5 eV": 0.99, "2 eV": 1.8, "3 eV": 8.1, "5 eV": 4.3}, "colour_CIELAB": {"L*": 63, "a*": -11, "b*": 1, "C*": 11}, "sunlight_absorbed_by_an_opaque_piece_percent": 57, "daylight_through_a_10_nm_film_percent": 53, "width_of_hyperbolic_range_eV": 1.29, "absorption_of_a_small_sphere_in_water_um2_per_um3": {"400 to 700 nm": 12, "700 to 1350 nm": 17}, "mean_interband_ε2_from_800_to_2500_nm": 2.7}, "ground_state": {"method": "r²SCAN", "program": "dft", "energy_above_hull_meV_per_atom": 15, "magnetic_order": "none"}, "notes_on_the_results": {"notes": ["The free electrons' plasma energy is 4.08 eV (5.0 across c and 0.5 along c). The plasmon is given for light polarised across c, where the crystal conducts best. With the transitions between bands, the lowest plasmon lies at 1.68 eV, where that polarisation's ε₁ rises through zero and ε₂, with the free electrons' part, is 1.2. By axis, the lowest plasmons are: 1.68 eV across c and none under 8 eV (a zero at 6.21 eV is too damped) along c.", "Up to 8 eV, the mean ε₂ of the transitions between bands has local peaks of 13 at 0.4 eV, 8.2 at 3.0 eV, 6.7 at 4.4 eV and 6.6 at 6.1 eV. For light polarised across c, the ε₂ of the transitions between bands is already over 1 at 0.3 eV, the lowest energy that is looked at, so no onset is given. But it falls under 1 higher up. Counting only energies below 5 eV, it stays there longest from 1.50 eV, and that stretch ends at 1.90 eV. It stays under 1 from the plasmon up to 1.90 eV, which is a clear window of 0.22 eV.", "At 633 nm, by axis, ε is 5.5 + 2.1i across c and 12 + 0.69i along c. Depending on the polarisation, it reflects 18% across c and 31% along c, a contrast of 13 points.", "Between 0.5 and 5 eV, a small sphere of it in water absorbs with its most prominent peak at 1.49 eV, where its cross-section for each volume is 61 μm² per μm³ and ε is −3.4 + 1.7i for the polarisation that absorbs most. The sphere's plasmon needs ε₁ near −3.5 and a small ε₂.", "From 0.3 eV, the lowest energy that is looked at, to 1.59 eV the crystal is hyperbolic: ε₁ is negative for one polarisation and positive for another, and in both larger in size than ε₂. The loss matters least at 0.83 eV, where ε is −30 + 7.1i across c and 8.8 + 1.2i along c. Its upper end is set by the negative ε₁, and just beyond it ε is −1.4 + 1.4i across c."]}, "run_times": {"this_property": ["r²SCAN single point with independent-particle optics (8 atoms, 432 k-points, 119 bands, k·p interpolation between the k-points): 74 s on 4 vCPUs (AMD EPYC)."]}}